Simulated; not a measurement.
{"formula": "ScCoP", "space_group": "P2_1/m", "property": "Bader charges", "method": {"name": "r²SCAN, with Bader's analysis of the density", "program": "our DFT code", "known_error": "In our tests on over 100 crystals, our DFT code's and VASP's mean charges of an element differed by 0.01 e in the median, and by about 0.3 e at most, in perchlorates, where our DFT code's match a calculation with all the electrons."}, "notes": ["Sites are numbered by element in the order of the structure's list, and are given only where an element's atoms differ by 0.05 e or more.", "A Bader charge is not an oxidation state: in a salt it's usually smaller, and in an alloy it also counts how the atoms share the space.", "Our own script averages the atoms' charges, and gives any maximum of the density on a bond between two like atoms of a non-metal or metalloid to those atoms.", "Electrons between the atoms, as in an electride, count as an atom's unless the density has a maximum there.", "The remaining notes are on the crystal's structure and ground state.", "r²SCAN puts the magnetic metals Cr, Fe and Co too low in energy beside many of their compounds, so one that has been made can seem unstable, most of all where that element is among its competing phases.", "r²SCAN can give a metal moments that are too large, or that the real one lacks, and can choose the wrong order."], "caution": "The crystal's structure or ground state is in some doubt; see the notes after the results.", "structure": {"cell": {"a": 6.209, "b": 3.727, "c": 10.645, "beta": 89.93}, "sites": [["Sc", "2e", 0.0108, 0.25, 0.2026], ["Sc", "2e", 0.5108, 0.25, 0.1256], ["Sc", "2e", 0.6589, 0.25, 0.4231], ["Co", "2e", 0.0118, 0.25, 0.5873], ["Co", "2e", 0.1502, 0.25, 0.961], ["Co", "2e", 0.6521, 0.25, 0.7056], ["P", "2e", 0.2239, 0.25, 0.4092], ["P", "2e", 0.2771, 0.25, 0.75], ["P", "2e", 0.7809, 0.25, 0.9263]], "relaxed_in": "r²SCAN", "starting_structure": "a calculated one from the Alexandria database"}, "values": {"mean_charges_e": {"Sc": 1.55, "Co": -0.17, "P": -1.38}, "charges_of_unlike_sites_e": {"Co1": -0.09, "Co2": -0.21, "Co3": -0.22, "P1": -1.28, "P2": -1.52, "P3": -1.34}, "mean_basin_volumes_Å3": {"Sc": 10.0, "Co": 12.6, "P": 18.4}}, "ground_state": {"method": "r²SCAN", "program": "our DFT code", "energy_above_hull_meV_per_atom": 25, "magnetic_order": "ferromagnetic"}, "notes_on_the_results": {"notes": ["The remaining notes are on the crystal's structure and ground state.", "The crystal lies 25 meV per atom above another structure of this formula, one from the Materials Project in space group Pnma."]}, "run_times": {"this_property": ["Our DFT code, r²SCAN single point with Bader charges (18 atoms, 336 k-points, spin-polarised): 53 s on 16 vCPUs (AMD EPYC)."]}}